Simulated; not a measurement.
{"series": "Core levels after adsorption of ammonia and the methylamines on bare Rh(111)", "what_changes": "the number of methyl groups", "about": "These values are gathered from the members' own records, and the series may have further members that aren't given here. A pair of members is compared in the methods that have both. The methods disagree on it if two put it in opposite orders, each by more than any stated margin, and it's otherwise too close to tell if one is within that margin. Signs are counted likewise. A percentage is null where the mean size is within the margin. Agreement between methods doesn't show that they're right.", "quantities": [{"quantity": "N 1s binding energy from the Fermi level, in eV", "methods_and_checks": ["Plane-wave PAW DFT in VASP 6.6.1, as the difference of total energies with and without a core hole, corrected on a surface for the hole's periodic images. Each functional takes the same structure, which r²SCAN+rVV10 in our DFT code relaxed, mostly from a learned potential's proposal. Each element's binding energies are tied to one measured line, so the functionals' agreement on their size shows little, and it's their changes between members that test them. The runs have a frozen core, and on our test molecules r²SCAN's 2p shifts of Al, Si, P and S were on average 6 to 7% larger than all-electron PySCF's, by up to 0.6 eV, and some metals' were off by as large a share or more. A small shift whose initial- and final-state parts nearly cancel can be off by a larger one. A member with unlike atoms of an element gives the sort that its note names. Unless the quantity names an element, that atom can be of another element from one member to the next, as the one that binds comes first. Outside metals each face has its own zero, its vacuum level, so a change of binding energy between faces includes that of their potentials, and spectra wouldn't show it as it stands. Members can differ in their site and coverage, and their own records have the known errors."], "members": [{"member": "NH3", "note": "1s of N in NH3, bonded to 3 H, and to Rh of the surface", "r²SCAN": 400.04, "RPBE": 400.01, "PBEsol": 399.93}, {"member": "MeNH2", "note": "1s of N in MeNH2, bonded to 2 H and C, and to Rh of the surface; its sort is unchecked against measurements", "r²SCAN": 399.9, "RPBE": 399.9, "PBEsol": 399.86}, {"member": "HNMe2", "note": "1s of N in HNMe2, bonded to H and 2 C, and to Rh of the surface; its sort is unchecked against measurements", "r²SCAN": 399.92, "RPBE": 399.93, "PBEsol": 399.92}, {"member": "NMe3", "note": "1s of N in NMe3, bonded to 3 C, and to Rh of the surface; its sort is unchecked against measurements", "r²SCAN": 400.11, "RPBE": 400.13, "PBEsol": 400.17}], "agreement": {"margin": 0.1, "all methods": {"on_each_member's_sign": {"agree": 4, "disagree": 0}, "on_each_pair's_order": {"agree": 2, "disagree": 0, "too_close_to_tell": 4}}, "RPBE against r²SCAN": {"on_each_member's_sign": {"agree": 4, "disagree": 0}, "on_each_pair's_order": {"agree": 3, "disagree": 0, "too_close_to_tell": 3}, "mean_difference": 0.0, "mean_absolute_difference_as_percent_of_the_mean_size": 0.0, "mean_absolute_difference_in_changes_between_members_as_percent_of_their_mean_size": 21.3}, "PBEsol against r²SCAN": {"on_each_member's_sign": {"agree": 4, "disagree": 0}, "on_each_pair's_order": {"agree": 2, "disagree": 0, "too_close_to_tell": 4}, "mean_difference": -0.0225, "mean_absolute_difference_as_percent_of_the_mean_size": 0.0, "mean_absolute_difference_in_changes_between_members_as_percent_of_their_mean_size": 73.3}}}, {"quantity": "shift of the named atom's line from the free molecule's, in eV", "methods_and_checks": ["Plane-wave PAW DFT in VASP 6.6.1, as the difference of total energies with and without a core hole, corrected on a surface for the hole's periodic images. Each functional takes the same structure, which r²SCAN+rVV10 in our DFT code relaxed, mostly from a learned potential's proposal. Each element's binding energies are tied to one measured line, so the functionals' agreement on their size shows little, and it's their changes between members that test them. The runs have a frozen core, and on our test molecules r²SCAN's 2p shifts of Al, Si, P and S were on average 6 to 7% larger than all-electron PySCF's, by up to 0.6 eV, and some metals' were off by as large a share or more. A small shift whose initial- and final-state parts nearly cancel can be off by a larger one. A member with unlike atoms of an element gives the sort that its note names. Unless the quantity names an element, that atom can be of another element from one member to the next, as the one that binds comes first. Outside metals each face has its own zero, its vacuum level, so a change of binding energy between faces includes that of their potentials, and spectra wouldn't show it as it stands. Members can differ in their site and coverage, and their own records have the known errors."], "members": [{"member": "NH3", "note": "1s of N in NH3, bonded to 3 H, and to Rh of the surface; counted from free NH3's N bonded to 3 H", "r²SCAN": -0.35, "RPBE": -0.54, "PBEsol": -0.31}, {"member": "MeNH2", "note": "1s of N in MeNH2, bonded to 2 H and C, and to Rh of the surface; counted from free MeNH2's N bonded to 2 H and C; its sort is unchecked against measurements", "r²SCAN": -0.06, "RPBE": -0.21, "PBEsol": 0.0}, {"member": "HNMe2", "note": "1s of N in HNMe2, bonded to H and 2 C, and to Rh of the surface; counted from free HNMe2's N bonded to H and 2 C; its sort is unchecked against measurements", "r²SCAN": 0.19, "RPBE": 0.06, "PBEsol": 0.24}, {"member": "NMe3", "note": "1s of N in NMe3, bonded to 3 C, and to Rh of the surface; counted from free NMe3's N bonded to 3 C; its sort is unchecked against measurements", "r²SCAN": 0.49, "RPBE": 0.35, "PBEsol": 0.54}], "agreement": {"margin": 0.1, "all methods": {"on_each_member's_sign": {"agree": 2, "disagree": 0, "too_close_to_tell": 2}, "on_each_pair's_order": {"agree": 6, "disagree": 0}}, "RPBE against r²SCAN": {"on_each_member's_sign": {"agree": 2, "disagree": 0, "too_close_to_tell": 2}, "on_each_pair's_order": {"agree": 6, "disagree": 0}, "mean_difference": -0.153, "mean_absolute_difference_as_percent_of_the_mean_size": 56.0, "mean_absolute_difference_in_changes_between_members_as_percent_of_their_mean_size": 6.9}, "PBEsol against r²SCAN": {"on_each_member's_sign": {"agree": 3, "disagree": 0, "too_close_to_tell": 1}, "on_each_pair's_order": {"agree": 6, "disagree": 0}, "mean_difference": 0.05, "mean_absolute_difference_as_percent_of_the_mean_size": 18.3, "mean_absolute_difference_in_changes_between_members_as_percent_of_their_mean_size": 2.2}}}, {"quantity": "shift from the substrate's own line, of a surface atom that the species has changed, in eV", "methods_and_checks": ["Plane-wave PAW DFT in VASP 6.6.1, as the difference of total energies with and without a core hole, corrected on a surface for the hole's periodic images. Each functional takes the same structure, which r²SCAN+rVV10 in our DFT code relaxed, mostly from a learned potential's proposal. Each element's binding energies are tied to one measured line, so the functionals' agreement on their size shows little, and it's their changes between members that test them. The runs have a frozen core, and on our test molecules r²SCAN's 2p shifts of Al, Si, P and S were on average 6 to 7% larger than all-electron PySCF's, by up to 0.6 eV, and some metals' were off by as large a share or more. A small shift whose initial- and final-state parts nearly cancel can be off by a larger one. A member with unlike atoms of an element gives the sort that its note names. Unless the quantity names an element, that atom can be of another element from one member to the next, as the one that binds comes first. Outside metals each face has its own zero, its vacuum level, so a change of binding energy between faces includes that of their potentials, and spectra wouldn't show it as it stands. Members can differ in their site and coverage, and their own records have the known errors."], "members": [{"member": "NH3", "note": "3d5/2 of surface Rh bonded to 9 Rh, and to N of the species", "r²SCAN": -0.04, "RPBE": -0.08, "PBEsol": -0.08}, {"member": "MeNH2", "note": "3d5/2 of surface Rh bonded to 9 Rh, and to N of the species; its sort is unchecked against measurements", "r²SCAN": -0.02, "RPBE": -0.06, "PBEsol": -0.06}, {"member": "HNMe2", "note": "3d5/2 of surface Rh bonded to 9 Rh, and to N of the species; its sort is unchecked against measurements", "r²SCAN": -0.04, "RPBE": -0.09, "PBEsol": -0.08}, {"member": "NMe3", "note": "3d5/2 of surface Rh bonded to 9 Rh, and to N of the species; its sort is unchecked against measurements", "r²SCAN": -0.11, "RPBE": -0.15, "PBEsol": -0.14}], "agreement": {"margin": 0.1, "all methods": {"on_each_member's_sign": {"agree": 1, "disagree": 0, "too_close_to_tell": 3}, "on_each_pair's_order": {"agree": 0, "disagree": 0, "too_close_to_tell": 6}}, "RPBE against r²SCAN": {"on_each_member's_sign": {"agree": 1, "disagree": 0, "too_close_to_tell": 3}, "on_each_pair's_order": {"agree": 0, "disagree": 0, "too_close_to_tell": 6}, "mean_difference": -0.0425, "mean_absolute_difference_as_percent_of_the_mean_size": null, "mean_absolute_difference_in_changes_between_members_as_percent_of_their_mean_size": null}, "PBEsol against r²SCAN": {"on_each_member's_sign": {"agree": 1, "disagree": 0, "too_close_to_tell": 3}, "on_each_pair's_order": {"agree": 0, "disagree": 0, "too_close_to_tell": 6}, "mean_difference": -0.0375, "mean_absolute_difference_as_percent_of_the_mean_size": null, "mean_absolute_difference_in_changes_between_members_as_percent_of_their_mean_size": null}}}, {"quantity": "C 1s binding energy from the Fermi level, in eV", "methods_and_checks": ["Plane-wave PAW DFT in VASP 6.6.1, as the difference of total energies with and without a core hole, corrected on a surface for the hole's periodic images. Each functional takes the same structure, which r²SCAN+rVV10 in our DFT code relaxed, mostly from a learned potential's proposal. Each element's binding energies are tied to one measured line, so the functionals' agreement on their size shows little, and it's their changes between members that test them. The runs have a frozen core, and on our test molecules r²SCAN's 2p shifts of Al, Si, P and S were on average 6 to 7% larger than all-electron PySCF's, by up to 0.6 eV, and some metals' were off by as large a share or more. A small shift whose initial- and final-state parts nearly cancel can be off by a larger one. A member with unlike atoms of an element gives the sort that its note names. Unless the quantity names an element, that atom can be of another element from one member to the next, as the one that binds comes first. Outside metals each face has its own zero, its vacuum level, so a change of binding energy between faces includes that of their potentials, and spectra wouldn't show it as it stands. Members can differ in their site and coverage, and their own records have the known errors."], "members": [{"member": "MeNH2", "note": "1s of C in MeNH2, bonded to 3 H and N; its sort is unchecked against measurements", "r²SCAN": 285.73, "RPBE": 285.7, "PBEsol": 285.55}, {"member": "HNMe2", "note": "1s of C in HNMe2, bonded to 3 H and N; its sort is unchecked against measurements", "r²SCAN": 285.58, "RPBE": 285.54, "PBEsol": 285.4}, {"member": "NMe3", "note": "1s of C in NMe3, bonded to 3 H and N; its sort is unchecked against measurements", "r²SCAN": 285.5, "RPBE": 285.46, "PBEsol": 285.34}], "agreement": {"margin": 0.1, "all methods": {"on_each_member's_sign": {"agree": 3, "disagree": 0}, "on_each_pair's_order": {"agree": 2, "disagree": 0, "too_close_to_tell": 1}}, "RPBE against r²SCAN": {"on_each_member's_sign": {"agree": 3, "disagree": 0}, "on_each_pair's_order": {"agree": 2, "disagree": 0, "too_close_to_tell": 1}, "mean_difference": -0.0367, "mean_absolute_difference_as_percent_of_the_mean_size": 0.0, "mean_absolute_difference_in_changes_between_members_as_percent_of_their_mean_size": 4.3}, "PBEsol against r²SCAN": {"on_each_member's_sign": {"agree": 3, "disagree": 0}, "on_each_pair's_order": {"agree": 2, "disagree": 0, "too_close_to_tell": 1}, "mean_difference": -0.173, "mean_absolute_difference_as_percent_of_the_mean_size": 0.1, "mean_absolute_difference_in_changes_between_members_as_percent_of_their_mean_size": 8.7}}}]}